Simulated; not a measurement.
{"title": "Selective deposition: a molecule's loss from a full layer of SiMe₃(OMe) [methoxytrimethylsilane] on bare W(110), by H₂O [water]", "notation": "A star marks what is bound to the surface. Where an atom or a bond is called the face's, it may be the layer's.", "scope": "Only a few sorts of loss were searched, and “the by-product” is whatever leaves the layer. The co-reactant has to react within the layer. Any that splits elsewhere on the metal and diffuses in is left out. No other isomer of what leaves was searched.", "series": [{"series": "Selective deposition: a molecule's loss from a layer of SiMe₃(OMe) [methoxytrimethylsilane] on each surface, by H₂O [water]", "what_changes": "the surface"}, {"series": "Selective deposition: a molecule's loss from a layer of each inhibitor on bare W(110), by H₂O [water]", "what_changes": "the inhibitor"}, {"series": "Selective deposition: a molecule's loss from a layer of SiMe₃(OMe) [methoxytrimethylsilane] on bare W(110), by each co-reactant", "what_changes": "the co-reactant"}], "method": {"slab": "The slab was cut from the bulk crystal, with 4 atomic layers. The lowest 2 are held at the bulk's places. Its pattern was then repeated in a wider cell. It carries a layer of SiC₄H₁₁O from SiMe₃(OMe), held by C–W and O–W bonds (SiMe₃(OMe) → SiC₄H₁₁O* + ½ H₂), with 4 in the cell, or 2.7 per nm². Learned potentials proposed that packing, and it's full by our own criterion. For each sort of loss up to three molecules were tried, from the half that the potential finds better held (or the nearest pairs, for a disulfide), and the easiest is given. A weaker one may go sooner, and the last ones later. For this record DFT relaxed all but the 42 held atoms of the slab's 152 (W₈₄Si₄C₁₆H₄₄O₄), in a periodic cell of 12.94 by 12.94 Å at 118° (1.48 nm²) that is 27.5 Å high.", "dft": "Plane-wave PAW DFT, with a cutoff of 540 eV (around which the plane waves fade out), a 2×2 mesh of k-points shifted from Γ by 0.5 and 0.5 of a step, Gaussian smearing of 0.2 eV and a dipole correction. Each gas is one molecule in a box, at the same cutoff. Structures were converged on r²SCAN+rVV10's own forces, to 0.03 eV/Å unless a doubt says otherwise, by our optimiser, in which a learned potential only chooses the next point. Each energy is then a single point with a search for lower electronic states, magnetic ones included. The values in optB88-vdW, rev-vdW-DF2 and RPBE are such single points on r²SCAN+rVV10's structures, and not those methods' own minima or saddles. RPBE has no dispersion term, so can put a state that dispersion binds, as it does a large adsorbed molecule, far too high.", "search_for_poses": "The bound state is the lowest unreacted one that the searches for reactions met, so only places near the reacting sites were tried.", "search_for_reactions": "The sorts of reaction were chosen by rule, from the molecule's groups and the face's sites. Each was searched with the potential PET-MAD (PET-MAD-S 1.6, learned from r²SCAN without spin), with D3(BJ) added, from many docked starts at a few sites of each kind, by climbing from half-made bonds and by driving them. DFT followed the likeliest paths of the likeliest sorts, going by their tops and by how firmly their products are held. A product is its own path's, and a lower one may lie at another site. A saddle has a negative curvature in DFT, and was followed down on both sides. No barrier was searched for between the gas, the bound state and a path's own start. A lower path, or another reaction altogether, may exist.", "warnings": "The optimiser's points go through the program's interface for dynamics, which can warn of a trajectory's energy whenever the search jumps to an unrelated structure. A real change of electronic state at a given structure shows against its single point, and is then listed as a doubt.", "states": "All of these are r²SCAN+rVV10's, unless a key names another method. An atom's number is its place in the cell, and a bonded neighbour is any atom within about 1.3 times the sum of the covalent radii, which at a saddle can be a mere contact. Energies count from the surface before the step, with any arriving gas far away. An imaginary wavenumber is from DFT's curvature along a direction that the optimiser's model gave, so its size is a lower limit. Where a molecule has no bound empty level, its LUMO is a state of its box. A d band's centre is taken from 10 eV below the Fermi level to 5 eV above. The dipole is the whole cell's, and is positive where its positive end is on top. Lists of vibrations hold the other atoms still, and so can give a smaller imaginary one. Positions are those of the molecule and the atoms that hold it, with the vacuum along +z."}, "known_errors": ["This method's transition states missed our check against measurements: r²SCAN+rVV10 put 18 of 19, mostly of small molecules on silicon and metals, lower against the gas than experiments do, and was off by 0.38 eV on average (76% of their mean size, or 3.7 decades in a rate at 250 °C), and rev-vdW-DF2 by 0.30 eV (59%). A second check judged r²SCAN+rVV10's mean errors by pass marks that we fixed beforehand. Its measurements are mostly of small molecules, and its desorptions mostly of weakly bound ones, near 200 K. The 55 free-energy barriers to desorption from metals were 22% off, mostly too high, which passes, but is no better than guessing one value for all (rev-vdW-DF2 was 30% off, mostly too low, and misses). Without Au and Ag r²SCAN+rVV10's error is 32%, which would miss. The 31 on bare oxides and graphite were 18% off, which passes (rev-vdW-DF2 was 29% off, and misses). The 20 prefactors of desorption were 1.5 decades off, mostly too high, which only just passes, but is no better than guessing one value for all. The 16 free-energy barriers to a first reaction on metals were 26% off, mostly too low, which misses (rev-vdW-DF2 was 26% off, mostly too low, and misses). The 14 free-energy barriers to a layer's decomposition on metals were 51% off, mostly too high, which misses, and is no better than guessing one value for all (rev-vdW-DF2 was 50% off, and misses). The worst was four times too high, in a perfect layer that left its fragments no free site, and 3 more layers gave no value. The 10 chances that a precursor reacts at a collision were 4.2 decades off, too high in 8, which misses, and is no better than guessing one value for all (rev-vdW-DF2 was 4.0 decades off, too high in 8, and misses). About half of those references are our estimates from the dose that saturates a face, whereas the calculation is for its best site. The 12 chances that H₂ or CH₄ reacts at a collision with a metal were 1.6 decades off, too high in 12, which passes (rev-vdW-DF2 was 1.0 decades off, too high in 10, and passes). The 43 full layers' densities were 27% off, which misses. On metals the outcome was right for 42 of 43 molecules that react on heating, and 18 of 27 that leave whole, which misses. Another 5 of its slowest cases hadn't ended. No rate was checked for a precursor of Mo, Ru or Hf, on a native oxide, or for any precursor on a layer.", "Outside the rates, energies are electronic ones, extrapolated to no smearing, with no zero-point, thermal or entropy terms and no spin–orbit coupling. They hold for this slab and coverage, and the slab's size wasn't varied for this case.", "The layer is one small, perfect patch, and its neighbours' rearranging adds noise to every energy. A molecule beside a gap, a step or an earlier loss may go much sooner. One that has made further bonds to the face or to its neighbours, which this layer leaves out, may go much later.", "These are calculated steps on ideal slabs, and no forecast of whether or where a film grows, even where the methods agree. A rule that we built on such steps called 22 of 50 published cases of selective deposition rightly (44%), where always saying “no selectivity” gets 25."], "doubts": ["Some of these results are doubtful; see the notes after them."], "binding": {"value": {"quantity": "adsorption energy, which is negative where it binds. With its sign turned it's the barrier to desorption, if none lies in the way of adsorption", "eV": {"r²SCAN+rVV10": -0.5, "optB88-vdW": -0.35, "rev-vdW-DF2": -0.35, "RPBE": 0.35}, "agreement": "The slab's 3 methods with dispersion agree on the sign, and span 0.15 eV, or 30% of r²SCAN+rVV10's value. RPBE, without dispersion, has the opposite sign to r²SCAN+rVV10."}, "held_by": "1 bond between its O and the face's W and 1 hydrogen bond between its H and the face's O", "shortest_distances_Å": {"its O to the face's W": 2.34, "its H to the face's O": 2.06}, "states": {"the surface alone": {"bonded_neighbours_Å": {"W70": "10 W at 2.64 to 3.18"}, "bader_charges_e": {"W70": -0.07}, "work_function_eV": 2.69, "d_band_centres_from_the_fermi_level_eV": {"W70": -0.25}, "dipole_e_Å": 1.93}, "the free molecule": {"bonded_neighbours_Å": {"O153": "H154 0.96, H155 0.96", "H154": "O153 0.96"}, "bader_charges_e": {"O153": -1.13, "H154": 0.57}, "homo_lumo_gap_eV": {"r²SCAN+rVV10": 7.22}}, "the bound molecule": {"bonded_neighbours_Å": {"W70": "O153 2.34, 10 W at 2.70 to 3.20", "O153": "H154 0.97, H155 0.98, W70 2.34", "H154": "O153 0.97"}, "bader_charges_e": {"W70": 0.17, "O153": -1.22, "H154": 0.58, "sum over the atoms from the gas": -0.03}, "work_function_eV": 2.62, "dipole_e_Å": 1.98}}, "vibrations": {"method": "r²SCAN+rVV10, harmonic, with imaginary wavenumbers written as negative", "moving_atoms": "H3O2", "zero_point_energy_less_the_reactants_eV": 0.08, "wavenumbers_per_cm": [3619, 3493, 2524, 1584, 1229, 903, 791, 635, 538, 457, 387, 329, 267, 176, 158]}, "positions_Å": "W70 4.64 7.60 12.70; O153 4.88 7.39 15.02; H154 4.12 6.80 15.10; H155 5.65 6.79 14.97"}, "reactions": [{"sort": "the group's replacement by the co-reactant", "equation": "C₄H₁₁OSi* + H₂O → SiMe₃(OMe) + OH*", "reacting_bonds": {"where_the_path's_search_began": "at a W atom bonded to one C and ten W, for the first molecule that was tried", "bonds_to_form": ["H154–C120"], "bonds_to_break": ["O153–H154"], "pairs_that_the_search_drew_together": ["O153–W69"], "bonds_free_to_break_or_stay": ["C120–W68", "C120–W69", "O132–W64"]}, "outcome": "One saddle was found on the path.", "values": [{"quantity": "barrier, from the bound molecule to the highest saddle", "eV": {"r²SCAN+rVV10": 0.65, "optB88-vdW": 0.56, "rev-vdW-DF2": 0.59, "RPBE": 0.61}, "agreement": "The slab's 3 methods with dispersion span 0.09 eV, or 14% of r²SCAN+rVV10's value."}, {"quantity": "energy of the highest saddle, from the reactants apart", "eV": {"r²SCAN+rVV10": 0.15, "optB88-vdW": 0.21, "rev-vdW-DF2": 0.24, "RPBE": 0.96}, "agreement": "The slab's 3 methods with dispersion agree on the sign, and span 0.09 eV, or 60% of r²SCAN+rVV10's value. RPBE, without dispersion, has the same sign as r²SCAN+rVV10."}, {"quantity": "reaction energy with all the products on the surface, from the reactants apart", "eV": {"r²SCAN+rVV10": -1.02, "optB88-vdW": -0.99, "rev-vdW-DF2": -0.89, "RPBE": -0.37}, "agreement": "The slab's 3 methods with dispersion agree on the sign, and span 0.13 eV, or 13% of r²SCAN+rVV10's value. RPBE, without dispersion, has the same sign as r²SCAN+rVV10."}, {"quantity": "reaction energy with the by-product in the gas, from the reactants apart", "eV": {"r²SCAN+rVV10": -0.44, "optB88-vdW": -0.42, "rev-vdW-DF2": -0.49, "RPBE": -1.91}, "agreement": "The slab's 3 methods with dispersion agree on the sign, and span 0.07 eV, or 16% of r²SCAN+rVV10's value. RPBE, without dispersion, has the same sign as r²SCAN+rVV10."}, {"quantity": "desorption energy of the by-product, which includes the surface's relaxation afterwards, with no barrier searched for", "eV": {"r²SCAN+rVV10": 0.58, "optB88-vdW": 0.57, "rev-vdW-DF2": 0.4, "RPBE": -1.54}, "agreement": "The slab's 3 methods with dispersion agree on the sign, and span 0.18 eV, or 31% of r²SCAN+rVV10's value. RPBE, without dispersion, has the opposite sign to r²SCAN+rVV10."}], "states": [{"state": "the path's start", "is": "a minimum", "energy_eV": -0.1, "lengths_Å": {"H154–C120": 2.05, "O153–H154": 0.97, "O153–W69": 2.26, "C120–W68": 2.25, "C120–W69": 3.59, "O132–W64": 2.31}, "other_bonds_since_the_reactants": "W68–H122 parted"}, {"state": "the saddle", "is": "a saddle", "energy_eV": 0.15, "lengths_Å": {"H154–C120": 1.41, "O153–H154": 1.2, "O153–W69": 2.11, "C120–W68": 2.39, "C120–W69": 3.55, "O132–W64": 2.36}, "angles_deg": {"O153–H154–C120": 166, "W68–C120–H154": 81, "W69–C120–H154": 32}, "imaginary_wavenumber_per_cm": 1137, "bonded_neighbours_Å": {"W64": "O132 2.36, 10 W at 2.74 to 3.18", "W68": "H122 2.10, C120 2.39, 10 W at 2.73 to 3.20", "W69": "O153 2.11, 10 W at 2.71 to 3.23", "C120": "H121 1.09, H122 1.12, Si119 1.84, W68 2.39", "O132": "C131 1.44, Si119 1.71, W64 2.36", "O153": "H155 0.97, H154 1.20, W69 2.11", "H154": "O153 1.20"}, "bader_charges_e": {"W64": 0.2, "W68": 0.22, "W69": 0.35, "C120": -1.24, "O132": -1.39, "O153": -1.23, "H154": 0.49}, "work_function_eV": 2.73, "dipole_e_Å": 1.9}, {"state": "the path's end", "is": "a minimum", "energy_eV": -1.02, "lengths_Å": {"H154–C120": 1.1, "O153–H154": 3.12, "O153–W69": 2.16, "C120–W68": 2.82, "C120–W69": 3.74, "O132–W64": 2.38}, "bonded_neighbours_Å": {"W64": "O132 2.38, 10 W at 2.72 to 3.18", "W68": "10 W at 2.68 to 3.18", "W69": "O153 2.16, 10 W at 2.66 to 3.22", "C120": "H121 1.09, H154 1.10, H122 1.11, Si119 1.84", "O132": "C131 1.44, Si119 1.70, W64 2.38", "O153": "H155 0.97, W69 2.16, W70 2.18", "H154": "C120 1.10"}, "bader_charges_e": {"W64": 0.18, "W68": 0.04, "W69": 0.27, "C120": -0.85, "O132": -1.4, "O153": -1.25, "H154": 0.04}, "work_function_eV": 2.62, "dipole_e_Å": 1.99, "other_bonds_since_the_reactants": "W70–O153 formed"}, {"state": "the surface after the step", "is": "a minimum", "lengths_Å": {"O153–W69": 2.13}, "bonded_neighbours_Å": {"W64": "10 W at 2.67 to 3.14", "W68": "10 W at 2.65 to 3.17", "W69": "O153 2.13, 10 W at 2.67 to 3.22", "O153": "H155 0.97, W69 2.13, W70 2.15"}, "bader_charges_e": {"W64": -0.05, "W68": -0.03, "W69": 0.28, "O153": -1.25}, "work_function_eV": 3.0, "dipole_e_Å": 1.68, "other_bonds_since_the_reactants": "W70–O153 formed"}, {"state": "the leaving gas", "is": "a molecule of SiC₄H₁₂O", "lengths_Å": {"H154–C120": 1.09}, "bonded_neighbours_Å": {"C120": "H122 1.09, H154 1.09, H121 1.09, Si119 1.86", "O132": "C131 1.41, Si119 1.65", "H154": "C120 1.09"}, "bader_charges_e": {"C120": -0.74, "O132": -1.41, "H154": 0.01}, "homo_lumo_gap_eV": {"r²SCAN+rVV10": 6.25}}], "vibrations_at_its_top": {"method": "r²SCAN+rVV10, harmonic, with imaginary wavenumbers written as negative", "moving_atoms": "C4H14O3Si", "zero_point_energy_less_the_reactants_eV": 0.01, "wavenumbers_per_cm": [3539, 3117, 3092, 3089, 3087, 3085, 3083, 3046, 3014, 3003, 2969, 2714, 2542, 1498, 1471, 1460, 1455, 1452, 1443, 1436, 1434, 1336, 1261, 1250, 1233, 1213, 1186, 1155, 1009, 985, 912, 907, 858, 847, 824, 815, 769, 738, 730, 705, 687, 675, 621, 602, 565, 506, 448, 382, 364, 328, 303, 291, 264, 258, 246, 231, 218, 199, 183, 163, 132, 128, 86, 81, 76, -1139]}, "positions_Å": {"the saddle": "W64 2.30 3.84 12.73; W68 5.00 2.22 12.77; W69 4.83 4.95 12.70; Si119 3.27 2.83 16.11; C120 4.77 2.37 15.14; H121 5.63 2.18 15.77; H122 4.58 1.39 14.64; C123 3.72 3.90 17.58; H124 4.13 4.86 17.25; H125 2.87 4.09 18.23; H126 4.48 3.40 18.18; C127 2.24 1.41 16.77; H128 2.87 0.65 17.24; H129 1.66 0.93 15.98; H130 1.54 1.76 17.54; C131 0.97 4.00 15.68; O132 2.24 3.72 15.08; H133 1.08 4.19 16.76; H134 0.28 3.16 15.53; H135 0.55 4.88 15.19; O153 4.90 4.94 14.80; H154 4.95 3.74 14.84; H155 5.76 5.31 15.07", "the surface after the step": "W64 2.31 3.83 12.62; W68 5.02 2.25 12.62; W69 4.77 4.90 12.67; W70 4.64 7.66 12.70; O153 4.74 6.26 14.32; H155 5.60 6.28 14.78"}}], "rates": {"about": "Rates are by transition-state theory, from each named method's energies on r²SCAN+rVV10's structures, with a value for each temperature. The spread is the range of the methods' logarithms. rev-vdW-DF2 and optB88-vdW are close kin, so their agreement shows little. Gases are ideal, with their translation, rigid rotation, symmetry number and spin. Calculated vibrations are r²SCAN+rVV10's harmonic ones, of the whole molecule and of the surface's light atoms that it engages. A small imaginary one counts as real, and any under 50 cm⁻¹ is raised to that. Every site is taken to cover 0.2 nm², to match the calculated one, to ignore its neighbours and to trap each molecule that strikes it while it's empty. Desorption follows from that by detailed balance. “At once” marks a constant over kT/h, about 10¹³ s⁻¹, where this theory fails and no spread is given. A reaction's rate is how fast an unreacted site is converted for good, if that were its only reaction. A layer's group that leaves as a molecule counts as lost only once it's in the gas. The rate includes the wait for a molecule, so it can't exceed the collisions, and methods that all reach that limit may still differ on the barrier. Tunnelling, other conformers and a weakly bound molecule's free gliding are left out, so the spread isn't the whole error. These are single steps on an ideal face, and not rates of growth.", "celsius": [150, 250, 350, 450], "gas_pressure_Pa": 10, "log10_collisions_with_a_site_per_second": [4.8, 4.7, 4.7, 4.7], "the_whole_molecule": {"vibrations": "calculated", "entropy_of_adsorption_J_per_mol_K_at_250_C_and_1_bar": -146, "desorption": {"log10_prefactor_per_second_at_250_C": 16.1, "arrhenius_activation_energy_eV_at_250_C": {"r²SCAN+rVV10": 0.41}, "log10_rate_constant_per_second": {"r²SCAN+rVV10": [11.2, 12.2, 12.8, "at once"], "rev-vdW-DF2": ["at once", "at once", "at once", "at once"], "optB88-vdW": ["at once", "at once", "at once", "at once"]}}, "log10_share_of_sites_taken_if_it_did_not_react": {"r²SCAN+rVV10": [-6.4, -7.4, -8.1, -8.6], "rev-vdW-DF2": [-8.3, -8.9, -9.3, -9.6], "optB88-vdW": [-8.2, -8.9, -9.3, -9.6], "spread": [1.9, 1.5, 1.2, 1.0]}}, "reactions": [{"equation": "C₄H₁₁OSi* + H₂O → SiMe₃(OMe) + OH*", "vibrations": "calculated", "over_its_transition_state_from_the_bound_molecule": {"log10_prefactor_per_second_at_250_C": 11.2, "arrhenius_activation_energy_eV_at_250_C": {"r²SCAN+rVV10": 0.55, "rev-vdW-DF2": 0.48, "optB88-vdW": 0.46}, "log10_rate_constant_per_second": {"r²SCAN+rVV10": [4.7, 5.9, 6.8, 7.4], "rev-vdW-DF2": [5.4, 6.5, 7.3, 7.8], "optB88-vdW": [5.7, 6.7, 7.5, 8.0], "spread": [1.0, 0.8, 0.7, 0.6]}}, "log10_reverse_rate_constant_per_second": {"r²SCAN+rVV10": [-0.7, 1.7, 3.4, 4.5], "rev-vdW-DF2": [-0.2, 2.1, 3.7, 4.8], "optB88-vdW": [-1.2, 1.3, 3.0, 4.3], "spread": [1.0, 0.8, 0.7, 0.5]}, "desorption_of_its_by_product": "at once", "log10_chance_that_a_colliding_molecule_reacts_before_it_leaves": {"r²SCAN+rVV10": [-6.5, -6.3, -6.0, -5.8], "rev-vdW-DF2": [-7.6, -7.1, -6.8, -6.5], "optB88-vdW": [-7.3, -6.9, -6.5, -6.3], "spread": [1.1, 0.8, 0.8, 0.7]}, "log10_rate_per_site_per_second": {"r²SCAN+rVV10": [-1.8, -1.5, -1.3, -1.2], "rev-vdW-DF2": [-2.8, -2.4, -2.1, -1.8], "optB88-vdW": [-2.5, -2.1, -1.8, -1.6], "spread": [1.0, 0.9, 0.8, 0.6]}}]}, "notes_on_the_results": {"doubts": ["The layer is crowded, in that its weakest molecule gains 0.6 eV less than a lone one in r²SCAN+rVV10. Any one molecule's loss can relieve that, so a fast loss may only thin the layer.", "Of the layer's molecules, 1 broke further as it was packed. Only the others were tried, and the best held of those where the better-held half has none."]}, "run_times": ["r²SCAN+rVV10 relaxation, with the learned potential PET-MAD choosing the steps, 5 runs (137 to 155 atoms): 181 to 764 s each on 16 vCPUs (AMD EPYC).", "r²SCAN+rVV10 single point, with a search for lower electronic states, 8 runs (137 to 155 atoms): 807 to 1,256 s each on 16 vCPUs (AMD EPYC).", "r²SCAN+rVV10 relaxation of a molecule in the DFT code, with the learned potential PET-MAD choosing the steps, 2 runs (3 to 18 atoms): 14 to 74 s each on 8 vCPUs (AMD EPYC, Intel Xeon).", "r²SCAN+rVV10 single point of a molecule in the DFT code, with a search for lower electronic states, 2 runs (3 to 18 atoms): 15 to 70 s each on 8 vCPUs (AMD EPYC, Intel Xeon).", "search for the step's paths with the learned potential PET-MAD and D3(BJ) (155 atoms): 3,601 s on 32 vCPUs (AMD EPYC).", "r²SCAN+rVV10 search for saddles and their ends in the DFT code, with the learned potential PET-MAD choosing the steps (155 atoms): 2,303 s on 16 vCPUs (AMD EPYC).", "anneals by molecular dynamics, and relaxations with a learned potential, and not DFT (137 atoms): 33 s on one shared H100.", "rev-vdW-DF2 single point of a molecule in the DFT code, with a search for lower electronic states, 2 runs (3 to 18 atoms): 9 to 29 s each on 8 vCPUs (AMD EPYC).", "optB88-vdW single point of a molecule in the DFT code, with a search for lower electronic states, 2 runs (3 to 18 atoms): 16 to 28 s each on 8 vCPUs (AMD EPYC).", "RPBE single point of a molecule in the DFT code, with a search for lower electronic states, 2 runs (3 to 18 atoms): 6 to 17 s each on 8 vCPUs (AMD EPYC).", "rev-vdW-DF2 single point, with a search for lower electronic states (152 atoms): 1,545 s on 16 vCPUs (Intel Xeon).", "optB88-vdW single point, with a search for lower electronic states (152 atoms): 641 s on 16 vCPUs (AMD EPYC).", "RPBE single point, with a search for lower electronic states (152 atoms): 534 s on 16 vCPUs (AMD EPYC).", "rev-vdW-DF2 single points on 4 structures in the DFT code, with a search for lower electronic states (155 atoms): 1,777 s on 16 vCPUs (AMD EPYC).", "optB88-vdW single points on 4 structures in the DFT code, with a search for lower electronic states (155 atoms): 3,977 s on 16 vCPUs (AMD EPYC).", "RPBE single points on 4 structures in the DFT code, with a search for lower electronic states (155 atoms): 1,750 s on 16 vCPUs (AMD EPYC).", "r²SCAN+rVV10 force constants by finite differences in the DFT code, 11 runs (137 to 155 atoms): 1,222 to 5,574 s each on 16 vCPUs (AMD EPYC, Intel Xeon).", "r²SCAN+rVV10 force constants by finite differences in the DFT code, 2 runs (3 to 18 atoms): 57 to 1,111 s each on 8 vCPUs (AMD EPYC, Intel Xeon)."]}